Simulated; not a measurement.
{"formula": "C6H6CuIN2O", "space_group": "P2_1/c", "property": "Bader charges", "method": {"name": "r²SCAN+rVV10, with Bader's analysis of the density", "program": "our DFT code", "known_error": "In our tests on over 100 crystals, our DFT code's and VASP's mean charges of an element differed by 0.01 e in the median, and by about 0.3 e at most, in perchlorates, where our DFT code's match a calculation with all the electrons."}, "notes": ["Sites are numbered by element in the order of the structure's list, and are given only where an element's atoms differ by 0.05 e or more.", "A Bader charge is not an oxidation state: in a salt it's usually smaller, and in an alloy it also counts how the atoms share the space.", "Our own script averages the atoms' charges, and gives any maximum of the density on a bond between two like atoms of a non-metal or metalloid to those atoms.", "The values leave out spin–orbit coupling.", "The remaining notes are on the crystal's structure and ground state.", "r²SCAN+rVV10 puts Cu's and Ag's filled d levels too high, so such a compound's gap is typically 0.6 to 1.1 eV too narrow, and can close."], "values": {"mean_charges_e": {"Cu": 0.44, "C": 0.28, "O": -0.78, "N": -1.01, "H": 0.18, "I": -0.44}, "charges_of_unlike_sites_e": {"C1": 0.54, "C2": 0.55, "C3": 0.01, "C4": 0.66, "C5": -0.01, "C6": -0.03, "N1": -1.32, "N2": -0.69, "H1": 0.1, "H2": 0.1, "H3": 0.11, "H4": 0.08, "H5": 0.07, "H6": 0.62}, "mean_basin_volumes_Å3": {"Cu": 14.1, "C": 10.1, "O": 16.4, "N": 13.7, "H": 5.3, "I": 41.7}}, "structure": {"cell": {"a": 13.459, "b": 3.984, "c": 14.987, "beta": 106.87}, "sites": [["Cu", "4e", 0.0394, 0.1622, 0.3066], ["C", "4e", 0.2058, 0.0234, 0.4795], ["C", "4e", 0.2634, 0.1929, 0.8704], ["C", "4e", 0.3049, 0.0167, 0.5429], ["C", "4e", 0.3183, 0.6561, 0.1309], ["C", "4e", 0.3646, 0.1897, 0.9288], ["C", "4e", 0.3861, 0.1641, 0.5159], ["O", "4e", 0.4043, 0.6143, 0.7657], ["N", "4e", 0.1851, 0.164, 0.3949], ["N", "4e", 0.4087, 0.7143, 0.1865], ["H", "4e", 0.1407, 0.5931, -0.0033], ["H", "4e", 0.2439, 0.0814, 0.8015], ["H", "4e", 0.2495, 0.7498, 0.1473], ["H", "4e", 0.4247, 0.0751, 0.9041], ["H", "4e", 0.4644, 0.1615, 0.5628], ["H", "4e", 0.474, 0.5067, 0.7892], ["I", "4e", 0.0594, 0.1624, 0.1396]], "relaxed_in": "r²SCAN+rVV10", "starting_structure": "a measured one from the Crystallography Open Database"}, "ground_state": {"method": "r²SCAN+rVV10", "program": "our DFT code", "energy_above_hull_meV_per_atom": 316, "magnetic_order": "none"}, "run_times": {"this_property": ["Our DFT code, r²SCAN+rVV10 single point with Bader charges (68 atoms, 56 k-points): 67 s on 16 vCPUs (AMD EPYC)."]}}